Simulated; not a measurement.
{"formula": "NbSi", "space_group": "Pnma", "property": "optical response and colour of a metal", "method": {"name": "r²SCAN", "program": "dft", "known_error": "In our tests on 21 metals, its reflectance near 633 nm missed the measured one by 4 percentage points in the median, but by 19 to 28 in copper, TiN and AuAl₂, and in an earlier test by 38 in VN."}, "notes": ["The spectrum is that of independent particles, without local fields or spin–orbit coupling. The free electrons' damping isn't calculated, but taken as 0.1 eV. The transitions between bands are smeared by 0.1 eV, and their lifetimes, which would smooth peaks and dips, are left out.", "A reflectance is a flat surface's at normal incidence, and the colour is that of its mirror reflection in daylight. They and ε are means over polarisations. The film is free-standing and has that mean ε, and the sunlight is AM1.5G. The sphere is far smaller than the wavelength, and a value for a range is a mean over photon energy.", "The lowest plasmon is taken as the first energy at which ε₁ rises through zero with an ε₂ under 2, or under 5 if that zero is sharp. The strongest peak of energy loss can lie far higher. Over 8 eV ε₁ often grazes zero, so the plasmon can be many eV wide, and another zero could have counted. Its energy hasn't been tested against measurement."], "structure": {"cell": {"a": 6.513, "b": 3.757, "c": 5.023}, "sites": [["Nb", "4c", 0.1782, 0.25, 0.1281], ["Si", "4c", 0.0435, 0.25, 0.6393]], "relaxed_in": "r²SCAN", "starting_structure": "a calculated one from the Open Quantum Materials Database"}, "values": {"unscreened_plasma_energy_of_free_electrons_eV": 4.9, "least_unscreened_plasma_energy_over_polarisations_eV": 4.22, "polarisation_of_plasmon_and_onset": "along b", "lowest_plasmon_eV": 19.97, "interband_onset_eV": null, "reflectance_percent": {"450 nm": 45, "550 nm": 49, "633 nm": 56, "650 nm": 56}, "permittivity_at_633_nm": {"ε1": -1.3, "ε2": 21}, "interband_ε2": {"0.5 eV": 46, "0.75 eV": 42, "1 eV": 32, "1.25 eV": 33, "1.5 eV": 26, "2 eV": 20, "3 eV": 14, "5 eV": 10}, "plasmonic_quality_−ε1/ε2_at_633_nm": 0.06, "colour_CIELAB": {"L*": 76, "a*": 4, "b*": 6, "C*": 7}, "sunlight_absorbed_by_an_opaque_piece_percent": 42, "daylight_through_a_10_nm_film_percent": 27, "width_of_hyperbolic_range_eV": 0.0, "absorption_of_a_small_sphere_in_water_um2_per_um3": {"400 to 700 nm": 15, "700 to 1350 nm": 5.1}, "mean_interband_ε2_from_800_to_2500_nm": 35}, "ground_state": {"method": "r²SCAN", "program": "dft", "energy_above_hull_meV_per_atom": 60, "magnetic_order": "none"}, "notes_on_the_results": {"notes": ["The free electrons' plasma energy is 4.90 eV (4.2 along a, 5.8 along b and 4.5 along c). The plasmon is given for light polarised along b, where the crystal conducts best. That polarisation's ε₁ first rises through zero at 2.31 eV, but with an ε₂ of 12 that is too damped to count as a plasmon. The lowest zero that is sharp, or has little loss, is the plasmon at 19.97 eV.", "Up to 8 eV, the mean ε₂ of the transitions between bands has local peaks of 13 at 5.5 eV and 13 at 7.0 eV. For light polarised along b, the ε₂ of the transitions between bands is already over 1 at 0.3 eV, the lowest energy that is looked at, so no onset is given. A clear window, in which it stays under 1 just above the plasmon, is looked for only where the plasmon lies under 5 eV.", "At 633 nm, by axis, ε is −1.5 + 21i along a, −3.1 + 16i along b and 0.60 + 24i along c.", "The absorption of a small sphere of it in water has no strong, clear peak between 0.5 and 5 eV, but rises to 38 μm² per μm³ by 5 eV. The sphere's plasmon needs ε₁ near −3.5 and a small ε₂.", "From 5.45 eV to 6.99 eV, ε₁ is negative for one polarisation and positive for another, and that is the widest of several such stretches. But to count as hyperbolic it has to be larger in size than ε₂ in both, and no such range is 0.05 eV wide. Within that stretch it comes nearest at 6.56 eV, where ε is −0.12 + 12i along a, −3.1 + 11i along b and 3.8 + 12i along c.", "The remaining notes are on the crystal's structure and ground state.", "Another structure of this formula, one from Alexandria in space group Cmcm, lies 19 meV per atom below the crystal."]}, "run_times": {"this_property": ["r²SCAN single point with independent-particle optics (8 atoms, 480 k-points, 240-point k-mesh for the optics, 94 bands, k·p interpolation between the k-points): 49 s on 4 vCPUs (AMD EPYC)."]}}